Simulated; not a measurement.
{"formula": "Ba3Pt2InO9", "space_group": "P6_3/mmc", "property": "electric field gradients and quadrupole couplings", "method": {"name": "r²SCAN", "program": "dft", "known_error": "In our tests on 74 crystals, none a known magnet or with a U, 83 quadrupole couplings lay typically 10% from the measured ones, but small ones can be far off, and in four salts with nearly degenerate d orbitals Fe's Mössbauer splittings were mostly 1.6 to 3 times too large."}, "notes": ["The gradients are for atoms at rest. Vzz is the tensor's principal value of largest size. A coupling is the size of eQVzz/h, for the isotope's tabulated quadrupole moment Q (Stone, IAEA, INDC(NDS)-0833, 2021). A site's number counts its element's sites in the structure's order.", "Spin–orbit coupling is left out, which can move the gradients at and beside Pt and In. In our tests it moved some heavy elements' by next to nothing, and Bi's in Bi₂Se₃ by over half.", "The gradients are those of the magnetic state, whose order, uneven filling of the orbitals or slight distortion can give a site a gradient or an asymmetry that the structure's symmetry forbids. Where it makes a site's atoms differ, the largest is given. An NQR line leaves out the hyperfine field of that order, which would split it.", "The remaining notes are on the crystal's structure and ground state.", "Without a U, r²SCAN can turn an insulating oxide or halide with moments into a metal.", "r²SCAN can give a metal moments that are too large, or that the real one lacks, and can choose the wrong order."], "caution": "Some of these results are doubtful; see the notes after them.", "values": {"sites": {"Ba1": {"Vzz_1e21_V_per_m2": 1.02, "asymmetry": 0.0, "isotope": "137Ba", "quadrupole_coupling_size_MHz": 5.81, "highest_NQR_line_MHz": 2.91}, "Ba2": {"Vzz_1e21_V_per_m2": 6.09, "asymmetry": 0.0, "isotope": "137Ba", "quadrupole_coupling_size_MHz": 34.8, "highest_NQR_line_MHz": 17.4}, "Pt": {"Vzz_1e21_V_per_m2": null}, "In": {"Vzz_1e21_V_per_m2": 0.8, "asymmetry": 0.0, "Vzz_axis": "along c", "isotope": "115In", "quadrupole_coupling_size_MHz": 15.0, "highest_NQR_line_MHz": 2.5}, "O1": {"Vzz_1e21_V_per_m2": -11.7, "asymmetry": 0.23, "isotope": "17O", "quadrupole_coupling_size_MHz": 7.24, "highest_NQR_line_MHz": 2.15}, "O2": {"Vzz_1e21_V_per_m2": 14.2, "asymmetry": 0.1, "isotope": "17O", "quadrupole_coupling_size_MHz": 8.77, "highest_NQR_line_MHz": 2.63}}}, "structure": {"cell": {"a": 5.834, "c": 14.732}, "sites": [["Ba", "2b", 0, 0, 0.25], ["Ba", "4f", "1/3", "2/3", 0.0855], ["Pt", "4f", "1/3", "2/3", 0.6577], ["In", "2a", 0, 0, 0], ["O", "6h", 0.5176, 0.0352, 0.25], ["O", "12k", 0.1707, 0.3414, 0.5828]], "relaxed_in": "r²SCAN", "starting_structure": "a guess, made by putting other elements into another crystal's structure, and relaxing or resizing it with learned potentials"}, "ground_state": {"method": "r²SCAN", "program": "dft", "energy_above_hull_meV_per_atom": 2, "magnetic_order": "ferromagnetic", "kind_of_order_is_decided_in_this_method": false}, "notes_on_the_results": {"notes": ["In 10²¹ V/m², Vzz comes out as −5.45 (asymmetry 0.00) at Pt. That isn't given as a value, since it's what is left of large parts that cancel, on which our codes have disagreed.", "By Löwdin's projections, In's p orbital along the axis of Vzz holds 0.42 electrons, and the two across it 0.43 each on average. These counts move charge from anions to cations, so they compare only between sites with like neighbours, and to about 0.03 electron. In our tests an imbalance of under 0.2 electron followed the gradient poorly.", "At Ba1, Ba2, O1 and O2, a coarser mesh of k-points may change the gradient by up to a quarter, or by 0.04 × 10²¹ V/m² where it is small.", "The remaining notes are on the crystal's structure and ground state.", "The magnetic order is undecided, since the lowest states are too close to rank with confidence.", "The ground state's Fermi level lies about 0.3 eV below a gap of about 1.5 eV, with 2 holes between them for every 30 atoms."]}, "run_times": {"this_property": ["r²SCAN single point with electric field gradients, 2 runs (30 atoms, spin-polarised): 29 s (147 k-points) and 60 s (324 k-points) on 16 vCPUs (AMD EPYC).", "r²SCAN single point (30 atoms, 324 k-points, spin-polarised): 82 s on 16 vCPUs (AMD EPYC).", "Together these used 46 vCPU-minutes."]}}